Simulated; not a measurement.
{"formula": "LaZrPd2Sb2", "space_group": "P-3m1", "property": "Mössbauer parameters", "of": {"nucleus": "121Sb"}, "method": {"name": "r²SCAN", "program": "dft", "known_error": "In our tests its isomer shifts missed 16 measured ones by 0.5 mm/s on average, and its quadrupole couplings missed 83 measured ones of various elements, three of them Sb's, by 10% in the median."}, "notes": ["The parameters are for atoms at rest. Velocities are for the γ ray of 37.13 keV. The coupling is eQVzz, for the ground level's tabulated quadrupole moment Q of −543 mb (Stone, IAEA, INDC(NDS)-0833, 2021).", "The hyperfine field rests on the calculated magnetic order, leaves out its orbital and dipolar parts, and isn't given as a value. At Sb in Pd₂MnSb it was 15% too large (Phys. Rev. C 13, OSTI 7362589).", "The isomer shift is against InSb, from the density at the nucleus by a straight line that is fitted to the measured shifts of 16 sites. In our tests that line put InSb itself at +0.47 mm/s, and not at zero. How well it ranks similar crystals hasn't been tested.", "Spin–orbit coupling is left out, which can move the gradients at and beside Sb. In our tests it moved some heavy elements' by next to nothing, and Bi's in Bi₂Se₃ by over half.", "The gradients are those of the magnetic state, whose order, uneven filling of the orbitals or slight distortion can give a site a gradient or an asymmetry that the structure's symmetry forbids."], "caution": "The crystal's structure or ground state is in some doubt; see the notes after the results.", "values": {"sites": {"Sb": {"isomer_shift_mm_per_s": 1.87, "quadrupole_coupling_mm_per_s": 0.9, "Vzz_1e21_V_per_m2": -2.06, "asymmetry": 0.21, "Vzz_axis": "towards a neighbouring Pd", "contact_hyperfine_field_T": null}}}, "structure": {"cell": {"a": 4.597, "c": 7.431}, "sites": [["La", "1a", 0, 0, 0], ["Zr", "1b", 0, 0, 0.5], ["Pd", "2d", "1/3", "2/3", 0.3396], ["Sb", "2d", "1/3", "2/3", 0.7378]], "relaxed_in": "r²SCAN", "starting_structure": "a calculated one from the Alexandria database"}, "ground_state": {"method": "r²SCAN", "program": "dft", "energy_above_hull_meV_per_atom": 44, "magnetic_order": "antiferromagnetic"}, "notes_on_the_results": {"notes": ["At Sb the calculation gives a contact hyperfine field of size 0.5 T.", "By Löwdin's projections, Sb's valence shell holds 1.50 s and 3.76 p electrons, of which the p orbital along the axis of Vzz holds 1.28 electrons, and the two across it 1.24 each on average. These counts move charge from anions to cations, so they compare only between sites with like neighbours, and to about 0.03 electron. In our tests an imbalance of under 0.2 electron followed the gradient poorly. In a few test crystals an s electron was worth about −19 mm/s of shift, and a p electron +1.", "The remaining notes are on the crystal's structure and ground state.", "DFT often gives a metal weak moments that the real one lacks, so this one's may not be real."]}, "run_times": {"this_property": ["r²SCAN single point with electric field gradients, 2 runs (12 atoms, spin-polarised): 2.0 min (384 k-points) and 2.1 min (768 k-points) on 16 vCPUs (AMD EPYC).", "r²SCAN single point (12 atoms, 576 k-points, spin-polarised): 2.2 min on 16 vCPUs (AMD EPYC).", "Together these used 1.7 vCPU-hours."]}}